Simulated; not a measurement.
{"formula": "RbK2OF", "space_group": "P2_1/m", "property": "refractive index and optical absorption", "method": {"name": "r²SCAN by independent particles, moved to HSE06's gap, without excitons, local fields, phonons or spin–orbit coupling", "program": "dft", "known_error": "In our tests on 54 crystals with direct gaps over 1.2 eV, it missed the refractive index measured below the gap by 3% on average, while Abbe numbers were about a quarter too high, and absorption near the edge was often only half the measured."}, "notes": ["The onsets share the error of HSE06's gap. In our tests on 150 semiconductors to which it gave 1 to 4 eV, HSE06 missed the measured gap by 0.3 eV on average, and was up to about 1 eV too narrow in ionic ones.", "The remaining notes are on the crystal's structure and ground state.", "The gap in r²SCAN is typically 20 to 30% too narrow, by our tests."], "structure": {"cell": {"a": 7.639, "b": 3.82, "c": 8.368, "beta": 113.17}, "sites": [["Rb", "2e", 0.0446, 0.25, 0.338], ["K", "2e", 0.5751, 0.25, 0.3495], ["K", "2e", 0.6704, 0.25, 0.988], ["O", "2e", 0.2642, 0.25, 0.7775], ["F", "2e", 0.697, 0.25, 0.6872]], "relaxed_in": "r²SCAN", "starting_structure": "a calculated one from the Alexandria database"}, "values": {"refractive_index_at_long_wavelengths": 1.6, "electronic_permittivity": 2.55, "refractive_index_at_589_nm": 1.65, "refractive_index_at_589_nm_by_polarisation": {"along b": 1.61, "at 11° from a": 1.65, "at 12° from c": 1.68}, "birefringence_at_long_wavelengths": 0.054, "birefringence_at_589_nm": 0.075, "abbe_number": null, "onset_of_direct_absorption_at_1_per_μm_eV": 2.94, "onset_above_band_gap_eV": 0.33, "onset_of_direct_absorption_at_10_per_μm_eV": 3.71, "direct_absorption_at_589_nm_per_μm": 0, "efficiency_of_an_ideal_solar_cell_0.5_μm_thick_by_direct_absorption_percent": 6.2}, "ground_state": {"method": "r²SCAN", "program": "dft", "energy_above_hull_meV_per_atom": 56, "magnetic_order": "none"}, "notes_on_the_results": {"notes": ["Every transition is moved up by 0.93 eV, which makes the least direct gap 2.61 eV, as in HSE06. That is also its band gap.", "The transition across r²SCAN's least direct gap, at Γ, is forbidden or nearly so: its Kane energy 2|p|²/m is under 0.01 eV. No transition at that point up to 3.0 eV higher has a mean Kane energy of 1 eV.", "Direct absorption that is under 1 per μm, but can still matter in a thick piece, begins at the least direct gap of 2.61 eV.", "Some polarisation reaches 1 per μm at 2.72 eV, and at 3.13 eV all of them do, a spread of 0.42 eV. The first polarisation lies along b and the last at 23° from c, 90° apart.", "Up to 10 eV, the mean ε₂, smoothed by 0.1 eV, has peaks of 0.85 at 3.7 eV, 2.0 at 6.6 eV and 1.6 at 7.9 eV.", "The mean index rises by 0.0537 from 656 to 486 nm, for an Abbe number of 12.0, which doesn't count, since the crystal absorbs at or near those wavelengths.", "Sunlight (AM1.5G) offers 5.0 mA/cm² above the band gap of 2.61 eV, of which a film 500 nm thick on a mirror, with no reflection at its front, absorbs 2.9. With only the radiative loss of a perfect absorber with that gap, a film's efficiency would be 6.2%."]}, "run_times": {"this_property": ["HSE06 single point with band energies (10 atoms, 48 k-points, bands at 4 k-points): 8 s on 16 vCPUs (AMD EPYC).", "r²SCAN single point with independent-particle optics (10 atoms, 80 k-points, 83 bands, k·p interpolation between the k-points): 36 s on 4 vCPUs (Intel Xeon).", "r²SCAN single point with independent-particle optics (10 atoms, 80 k-points, 1 k-point for the optics, 18 empty bands): 18 s on 4 vCPUs (Intel Xeon).", "Together these used 5.7 vCPU-minutes."]}}